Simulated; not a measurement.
{"formula": "Sc3RuAl2", "space_group": "P4/mmm", "property": "optical response and colour of a metal", "method": {"name": "r²SCAN", "program": "dft", "known_error": "In our tests on 21 metals, its reflectance near 633 nm missed the measured one by 4 percentage points in the median, but by 19 to 28 in copper, TiN and AuAl₂, and in an earlier test by 38 in VN."}, "notes": ["The spectrum is that of independent particles, without local fields or spin–orbit coupling. The free electrons' damping isn't calculated, but taken as 0.1 eV. The transitions between bands are smeared by 0.1 eV, and their lifetimes, which would smooth peaks and dips, are left out.", "A reflectance is a flat surface's at normal incidence, and the colour is that of its mirror reflection in daylight. They and ε are means over polarisations. The film is free-standing and has that mean ε, and the sunlight is AM1.5G. The sphere is far smaller than the wavelength, and a value for a range is a mean over photon energy.", "The lowest plasmon is taken as the first energy at which ε₁ rises through zero with an ε₂ under 2, or under 5 if that zero is sharp. The strongest peak of energy loss can lie far higher. Over 8 eV ε₁ often grazes zero, so the plasmon can be many eV wide, and another zero could have counted. Its energy hasn't been tested against measurement."], "values": {"unscreened_plasma_energy_of_free_electrons_eV": 3.7, "least_unscreened_plasma_energy_over_polarisations_eV": 3.64, "polarisation_of_plasmon_and_onset": "none, as they are those of the mean ε", "lowest_plasmon_eV": 14.16, "interband_onset_eV": null, "reflectance_percent": {"450 nm": 52, "550 nm": 55, "633 nm": 57, "650 nm": 57}, "permittivity_at_633_nm": {"ε1": 6.0, "ε2": 30}, "interband_ε2": {"0.5 eV": 18, "0.75 eV": 14, "1 eV": 16, "1.25 eV": 19, "1.5 eV": 24, "2 eV": 29, "3 eV": 18, "5 eV": 7.9}, "colour_CIELAB": {"L*": 79, "a*": 1, "b*": 3, "C*": 3}, "sunlight_absorbed_by_an_opaque_piece_percent": 47, "daylight_through_a_10_nm_film_percent": 18, "width_of_hyperbolic_range_eV": 0.0, "absorption_of_a_small_sphere_in_water_um2_per_um3": {"400 to 700 nm": 12, "700 to 1350 nm": 3.7}, "mean_interband_ε2_from_800_to_2500_nm": 18}, "structure": {"cell": {"a": 3.31, "c": 10.011}, "sites": [["Sc", "1a", 0, 0, 0], ["Sc", "2g", 0, 0, 0.3513], ["Ru", "1d", 0.5, 0.5, 0.5], ["Al", "2h", 0.5, 0.5, 0.1766]], "relaxed_in": "r²SCAN", "starting_structure": "a calculated one from the Alexandria database"}, "ground_state": {"method": "r²SCAN", "program": "dft", "energy_above_hull_meV_per_atom": 0, "magnetic_order": "none"}, "notes_on_the_results": {"notes": ["The free electrons' plasma energy is 3.70 eV (3.7 across c and 3.6 along c). The mean ε₁ first rises through zero at 0.74 eV, but with an ε₂ of 18 that is too damped to count as a plasmon. The lowest zero that is sharp, or has little loss, is the plasmon at 14.16 eV.", "Up to 8 eV, the mean ε₂ of the transitions between bands has a local peak of 30 at 1.8 eV. It is already over 1 at 0.3 eV, the lowest energy that is looked at, so no onset is given. A clear window, in which it stays under 1 just above the plasmon, is looked for only where the plasmon lies under 5 eV.", "The absorption of a small sphere of it in water has no strong, clear peak between 0.5 and 5 eV, but rises to 67 μm² per μm³ by 5 eV. The sphere's plasmon needs ε₁ near −3.5 and a small ε₂.", "From 3.28 eV to 3.83 eV, ε₁ is negative for one polarisation and positive for another, and that is the widest of several such stretches. But to count as hyperbolic it has to be larger in size than ε₂ in both, and no such range is 0.05 eV wide. Within that stretch it comes nearest at 3.65 eV, where ε is −1.5 + 12i across c and 1.8 + 14i along c."]}, "run_times": {"this_property": ["r²SCAN single point with independent-particle optics (6 atoms, 486 k-points, 53 empty bands, k·p interpolation between the k-points): 6.2 min on 4 vCPUs (Intel Xeon)."]}}